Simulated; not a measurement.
{"series": "Wet etching by H₂O₂, as an oxidant, with 2 further water molecules: Ge(SiH₃)–SiH₃, with H or OH on the centre", "what_changes": "the number of OH groups on the centre", "about": "These values are gathered from the members' own records, and the series may have further members that aren't given here. A pair of members is compared in the methods that have both. The methods disagree on it if two put it in opposite orders, each by more than any stated margin, and it's otherwise too close to tell if one is within that margin. Signs are counted likewise. A percentage is null where the mean size is within the margin. Agreement between methods doesn't show that they're right.", "quantities": [{"quantity": "the free-energy barrier at 25 °C, in kJ/mol, as the largest rise from the separate reactants, their complex or an intermediate", "methods_and_checks": ["Each cluster is a free molecule, whose name gives the bond that breaks after a dash, or as atoms 1 and 2 of its SMILES, and one step's rate isn't a film's etch rate. The functionals' values are def2-TZVPD single points by PySCF 2.15.1, in SMD water unless another continuum is named, on B3LYP-D4's structures, which a learned potential proposed, and with B3LYP-D4's vibrations. Any CCSD(T) is Psi4 1.11's DLPNO, with MP2's correction to the basis limit and ωB97M-V's solvation. The separate reactants are the cluster alone, and the etchant with its waters, each at 1 mol/L but for water, which is pure. Every method's barrier is along the path whose top is the lowest found by ωB97M-V, though it may start from a minimum beside that path, and every method's highest free energy is on that same path, which needn't be the lowest by the other methods. These calculations missed their check against measurements. ωB97M-V's barriers are 13 kJ/mol (17%) off on average for molecules in water, and order 49 of 53 clearly different pairs rightly, but its differences are about as far off as the measured ones are large. Against films' etch rates it's 27 kJ/mol (30%) off for Si, Ge and their compounds, and 44 (54%) too low for metals' oxides. It orders only 24 of 35 clear pairs of films rightly, and wrongly makes nitride faster than silica in dilute HF, and Ge slower than Si in H₂O₂.", "In our oxidations by peroxides, ωB97M-V is on average 14 kJ/mol (about 12% of the barrier) above CCSD(T) at 100 highest saddles whose O–O is over 1.7 Å, by up to 49, but on average level with it at 292 shorter ones. So a barrier with a long O–O is probably too high, and its choice between two mechanisms with unlike O–O lengths is unreliable.", "The products' complex is the lowest oxidised form that was found, which may lie further steps beyond the last saddle."], "members": [{"member": "GeH₂(SiH₃)–SiH₃", "note": "Oxidation in several steps.", "ωB97M-V": 147.1, "PBE0-D3(BJ)": 132.4, "r²SCAN-D4": 110.4, "LC-ωPBE-D3(BJ)": 167.6, "CCSD(T)": 150.9, "ωB97M-V in C-PCM": 154.8}, {"member": "Ge(SiH₃)(OH)₂–SiH₃", "note": "Oxidation in several steps.", "ωB97M-V": 93.4, "PBE0-D3(BJ)": 86.1, "r²SCAN-D4": 72.8, "LC-ωPBE-D3(BJ)": 125.7, "ωB97M-V in C-PCM": 93.1}], "agreement": {"margin": 4.0, "all methods": {"on_each_member's_sign": {"agree": 2, "disagree": 0}, "on_each_pair's_order": {"agree": 1, "disagree": 0}}, "PBE0-D3(BJ) against ωB97M-V": {"on_each_member's_sign": {"agree": 2, "disagree": 0}, "on_each_pair's_order": {"agree": 1, "disagree": 0}, "mean_difference": -11.0, "mean_absolute_difference_as_percent_of_the_mean_size": 9.1, "mean_absolute_difference_in_changes_between_members_as_percent_of_their_mean_size": 13.8}, "r²SCAN-D4 against ωB97M-V": {"on_each_member's_sign": {"agree": 2, "disagree": 0}, "on_each_pair's_order": {"agree": 1, "disagree": 0}, "mean_difference": -28.6, "mean_absolute_difference_as_percent_of_the_mean_size": 23.8, "mean_absolute_difference_in_changes_between_members_as_percent_of_their_mean_size": 30.0}, "LC-ωPBE-D3(BJ) against ωB97M-V": {"on_each_member's_sign": {"agree": 2, "disagree": 0}, "on_each_pair's_order": {"agree": 1, "disagree": 0}, "mean_difference": 26.4, "mean_absolute_difference_as_percent_of_the_mean_size": 22.0, "mean_absolute_difference_in_changes_between_members_as_percent_of_their_mean_size": 22.0}, "ωB97M-V in C-PCM against ωB97M-V": {"on_each_member's_sign": {"agree": 2, "disagree": 0}, "on_each_pair's_order": {"agree": 1, "disagree": 0}, "mean_difference": 3.7, "mean_absolute_difference_as_percent_of_the_mean_size": 3.3, "mean_absolute_difference_in_changes_between_members_as_percent_of_their_mean_size": 14.9}}}, {"quantity": "the path's highest free energy above the separate reactants at 25 °C, in kJ/mol", "methods_and_checks": ["Each cluster is a free molecule, whose name gives the bond that breaks after a dash, or as atoms 1 and 2 of its SMILES, and one step's rate isn't a film's etch rate. The functionals' values are def2-TZVPD single points by PySCF 2.15.1, in SMD water unless another continuum is named, on B3LYP-D4's structures, which a learned potential proposed, and with B3LYP-D4's vibrations. Any CCSD(T) is Psi4 1.11's DLPNO, with MP2's correction to the basis limit and ωB97M-V's solvation. The separate reactants are the cluster alone, and the etchant with its waters, each at 1 mol/L but for water, which is pure. Every method's barrier is along the path whose top is the lowest found by ωB97M-V, though it may start from a minimum beside that path, and every method's highest free energy is on that same path, which needn't be the lowest by the other methods. These calculations missed their check against measurements. ωB97M-V's barriers are 13 kJ/mol (17%) off on average for molecules in water, and order 49 of 53 clearly different pairs rightly, but its differences are about as far off as the measured ones are large. Against films' etch rates it's 27 kJ/mol (30%) off for Si, Ge and their compounds, and 44 (54%) too low for metals' oxides. It orders only 24 of 35 clear pairs of films rightly, and wrongly makes nitride faster than silica in dilute HF, and Ge slower than Si in H₂O₂.", "In our oxidations by peroxides, ωB97M-V is on average 14 kJ/mol (about 12% of the barrier) above CCSD(T) at 100 highest saddles whose O–O is over 1.7 Å, by up to 49, but on average level with it at 292 shorter ones. So a barrier with a long O–O is probably too high, and its choice between two mechanisms with unlike O–O lengths is unreliable.", "The products' complex is the lowest oxidised form that was found, which may lie further steps beyond the last saddle."], "members": [{"member": "GeH₂(SiH₃)–SiH₃", "ωB97M-V": 147.1, "PBE0-D3(BJ)": 132.4, "r²SCAN-D4": 110.4, "LC-ωPBE-D3(BJ)": 167.6, "CCSD(T)": 150.9, "ωB97M-V in C-PCM": 154.8}, {"member": "Ge(SiH₃)(OH)₂–SiH₃", "ωB97M-V": 93.4, "PBE0-D3(BJ)": 86.1, "r²SCAN-D4": 72.8, "LC-ωPBE-D3(BJ)": 125.7, "ωB97M-V in C-PCM": 93.1}], "agreement": {"margin": 4.0, "all methods": {"on_each_member's_sign": {"agree": 2, "disagree": 0}, "on_each_pair's_order": {"agree": 1, "disagree": 0}}, "PBE0-D3(BJ) against ωB97M-V": {"on_each_member's_sign": {"agree": 2, "disagree": 0}, "on_each_pair's_order": {"agree": 1, "disagree": 0}, "mean_difference": -11.0, "mean_absolute_difference_as_percent_of_the_mean_size": 9.1, "mean_absolute_difference_in_changes_between_members_as_percent_of_their_mean_size": 13.8}, "r²SCAN-D4 against ωB97M-V": {"on_each_member's_sign": {"agree": 2, "disagree": 0}, "on_each_pair's_order": {"agree": 1, "disagree": 0}, "mean_difference": -28.6, "mean_absolute_difference_as_percent_of_the_mean_size": 23.8, "mean_absolute_difference_in_changes_between_members_as_percent_of_their_mean_size": 30.0}, "LC-ωPBE-D3(BJ) against ωB97M-V": {"on_each_member's_sign": {"agree": 2, "disagree": 0}, "on_each_pair's_order": {"agree": 1, "disagree": 0}, "mean_difference": 26.4, "mean_absolute_difference_as_percent_of_the_mean_size": 22.0, "mean_absolute_difference_in_changes_between_members_as_percent_of_their_mean_size": 22.0}, "ωB97M-V in C-PCM against ωB97M-V": {"on_each_member's_sign": {"agree": 2, "disagree": 0}, "on_each_pair's_order": {"agree": 1, "disagree": 0}, "mean_difference": 3.7, "mean_absolute_difference_as_percent_of_the_mean_size": 3.3, "mean_absolute_difference_in_changes_between_members_as_percent_of_their_mean_size": 14.9}}}, {"quantity": "the free energy of the whole reaction with the neutral reagent, between separate molecules with no explicit water at 25 °C, in kJ/mol", "methods_and_checks": ["Each cluster is a free molecule, whose name gives the bond that breaks after a dash, or as atoms 1 and 2 of its SMILES, and one step's rate isn't a film's etch rate. The functionals' values are def2-TZVPD single points by PySCF 2.15.1, in SMD water unless another continuum is named, on B3LYP-D4's structures, which a learned potential proposed, and with B3LYP-D4's vibrations. Any CCSD(T) is Psi4 1.11's DLPNO, with MP2's correction to the basis limit and ωB97M-V's solvation. The separate reactants are the cluster alone, and the etchant with its waters, each at 1 mol/L but for water, which is pure.", "Against eight measured equilibria, ωB97M-V's net reactions are 28 kJ/mol (109%) too favourable for the four in which HF replaces a borate's OH, and 6 (47%) off on average for the rest."], "members": [{"member": "GeH₂(SiH₃)–SiH₃", "ωB97M-V": -418.4, "PBE0-D3(BJ)": -397.1, "r²SCAN-D4": -407.7, "LC-ωPBE-D3(BJ)": -411.7, "CCSD(T)": -424.4, "ωB97M-V in C-PCM": -416.4}, {"member": "Ge(SiH₃)(OH)₂–SiH₃", "ωB97M-V": -456.6, "PBE0-D3(BJ)": -434.8, "r²SCAN-D4": -448.8, "LC-ωPBE-D3(BJ)": -449.6, "CCSD(T)": -465.3, "ωB97M-V in C-PCM": -457.1}], "agreement": {"margin": 4.0, "all methods": {"on_each_member's_sign": {"agree": 2, "disagree": 0}, "on_each_pair's_order": {"agree": 1, "disagree": 0}}, "PBE0-D3(BJ) against ωB97M-V": {"on_each_member's_sign": {"agree": 2, "disagree": 0}, "on_each_pair's_order": {"agree": 1, "disagree": 0}, "mean_difference": 21.5, "mean_absolute_difference_as_percent_of_the_mean_size": 4.9, "mean_absolute_difference_in_changes_between_members_as_percent_of_their_mean_size": 1.3}, "r²SCAN-D4 against ωB97M-V": {"on_each_member's_sign": {"agree": 2, "disagree": 0}, "on_each_pair's_order": {"agree": 1, "disagree": 0}, "mean_difference": 9.25, "mean_absolute_difference_as_percent_of_the_mean_size": 2.1, "mean_absolute_difference_in_changes_between_members_as_percent_of_their_mean_size": 7.6}, "LC-ωPBE-D3(BJ) against ωB97M-V": {"on_each_member's_sign": {"agree": 2, "disagree": 0}, "on_each_pair's_order": {"agree": 1, "disagree": 0}, "mean_difference": 6.85, "mean_absolute_difference_as_percent_of_the_mean_size": 1.6, "mean_absolute_difference_in_changes_between_members_as_percent_of_their_mean_size": 0.8}, "CCSD(T) against ωB97M-V": {"on_each_member's_sign": {"agree": 2, "disagree": 0}, "on_each_pair's_order": {"agree": 1, "disagree": 0}, "mean_difference": -7.35, "mean_absolute_difference_as_percent_of_the_mean_size": 1.7, "mean_absolute_difference_in_changes_between_members_as_percent_of_their_mean_size": 7.1}, "ωB97M-V in C-PCM against ωB97M-V": {"on_each_member's_sign": {"agree": 2, "disagree": 0}, "on_each_pair's_order": {"agree": 1, "disagree": 0}, "mean_difference": 0.75, "mean_absolute_difference_as_percent_of_the_mean_size": 0.3, "mean_absolute_difference_in_changes_between_members_as_percent_of_their_mean_size": 6.5}}}]}